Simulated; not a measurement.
{"formula": "Ag2Al", "space_group": "P-62m", "property": "relaxed structure and formation energy", "method": {"name": "r²SCAN", "program": "dft", "known_error": "On alloys and other crystals with few anions or none in our tests, it missed measured formation enthalpies by 0.05 eV per atom and volumes by 1.5% on average. Its competing phases and elements may have used any of our builds. Put on one zero, their energies agreed within 0.13 meV per atom in nine of ten, but about one magnetic run in fifty ended in another state."}, "notes": ["A learned potential took the relaxation's first steps, and DFT finished it. No distortion of lower symmetry was looked for, except any that an order of spins or orbitals brings, so the crystal may be unstable against one.", "The hull is built from a list of measured and predicted phases of these elements, in the same method. Most of those were relaxed by a learned potential and then loosely by DFT, which in a few left the potential's cell as it was.", "In our tests the cohesive energies of 22 transition metals missed by 0.4 eV per atom on average, and a compound carries its elements' errors in proportion.", "The states at the Fermi level are averaged over about 0.1 eV.", "A label such as Ag1 counts that element's sites, in the structure's order.", "The formation energy is relative to fcc Ag and fcc Al."], "structure": {"cell": {"a": 7.711, "c": 2.875}, "sites": [["Ag", "3f", 0.3674, 0, 0], ["Ag", "3g", 0.6999, 0, 0.5], ["Al", "1a", 0, 0, 0], ["Al", "2d", "1/3", "2/3", 0.5]], "relaxed_in": "r²SCAN", "before_relaxation": {"source": "a calculated one from the Open Quantum Materials Database", "space_group": "P-62m", "cell": {"a": 7.754, "c": 2.895}, "sites": [["Ag", "3f", 0.3674, 0, 0], ["Ag", "3g", 0.7004, 0, 0.5], ["Al", "1a", 0, 0, 0], ["Al", "2d", "1/3", "2/3", 0.5]]}}, "values": {"formation_energy_eV_per_atom": -0.055, "energy_above_hull_meV_per_atom": 2, "cohesive_energy_eV_per_atom": 3.17, "band_gap_eV": 0.0, "states_at_fermi_level_per_eV_per_atom": 0.26, "unenhanced_sommerfeld_coefficient_mJ_per_K2_per_mol_of_atoms": 0.61, "density_g_per_cm3": 8.17, "volume_Å3_per_atom": 16.45, "magnetic_order": "none", "dimensions_of_bonding": 3, "is_polar": false, "nearest_neighbours_Å": {"Ag–Al": 2.71}, "neighbours": {"Ag1": "5 Al (1 at 2.83 and 4 at 2.84 Å) and 8 Ag (2 at 2.87, 2 at 2.94 and 4 at 2.98 Å)", "Ag2": "4 Al (2 at 2.71 and 2 at 2.72 Å) and 8 Ag (2 at 2.87, 2 at 2.94 and 4 at 2.98 Å) [anticuboctahedron]", "Al1": "9 Ag (6 at 2.72 and 3 at 2.83 Å) and 2 Al at 2.87 Å", "Al2": "9 Ag (3 at 2.71 and 6 at 2.84 Å) and 2 Al at 2.87 Å"}, "lowest_mixture_of_other_formulas": [{"formula": "Ag3Al", "space_group": "R3", "share_of_atoms": 0.667, "formation_energy_eV_per_atom": -0.064, "structure_is_from": "the Materials Project"}, {"formula": "AgAl", "space_group": "Pmmn", "share_of_atoms": 0.333, "formation_energy_eV_per_atom": -0.043, "structure_is_from": "Alexandria"}], "energy_above_that_mixture_meV_per_atom": 2}, "measured": ["Measured on Ag2Al (Mg type (hP2), P63/mmc): density 8.12 g/cm³."], "notes_on_the_results": {"notes": ["Another structure of this formula, one from the Materials Project in space group Cmcm, lies 7 meV per atom above the crystal.", "The relaxed crystal is itself among the listed phases, one built by analogy with a form of Ag₂Ga.", "No lower state came from starting with parallel spins."]}, "run_times": {"relaxation_and_ground_state": ["The learned potential PET-MAD, first guess at the structure, which DFT may not use (9 atoms): 15 s on 4 vCPUs (AMD EPYC).", "r²SCAN single point, 5 runs (9 atoms): from 8 s (300 k-points, light settings) to 18 s (833 k-points) on 4 vCPUs (AMD EPYC), summing to 68 s.", "r²SCAN relaxation (9 atoms, 325 k-points, 4 steps): 17 s on 4 vCPUs (AMD EPYC).", "r²SCAN single point with band energies (9 atoms, 350 k-points, bands at 164 k-points): 10 s on 16 vCPUs (AMD EPYC).", "Together these used 9.3 vCPU-minutes."]}}